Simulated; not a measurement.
{"formula": "Ti2Pd9Al", "space_group": "P4/mmm", "property": "optical response and colour of a metal", "method": {"name": "r²SCAN", "program": "dft", "known_error": "In our tests on 21 metals, its reflectance near 633 nm missed the measured one by 4 percentage points in the median, but by 19 to 28 in copper, TiN and AuAl₂, and in an earlier test by 38 in VN."}, "notes": ["The spectrum is that of independent particles, without local fields or spin–orbit coupling. The free electrons' damping isn't calculated, but taken as 0.1 eV. The transitions between bands are smeared by 0.1 eV, and their lifetimes, which would smooth peaks and dips, are left out.", "A reflectance is a flat surface's at normal incidence, and the colour is that of its mirror reflection in daylight. They and ε are means over polarisations. The film is free-standing and has that mean ε, and the sunlight is AM1.5G. The sphere is far smaller than the wavelength, and a value for a range is a mean over photon energy. The dip is the lowest clear local minimum from 390 to 750 nm, and its place is only rough.", "The lowest plasmon is taken as the first energy at which ε₁ rises through zero with an ε₂ under 2, or under 5 if that zero is sharp. The strongest peak of energy loss can lie far higher. Over 8 eV ε₁ often grazes zero, so the plasmon can be many eV wide, and another zero could have counted. Its energy hasn't been tested against measurement."], "structure": {"cell": {"a": 3.89, "c": 11.635}, "sites": [["Ti", "2g", 0, 0, 0.3287], ["Pd", "1c", 0.5, 0.5, 0], ["Pd", "2e", 0, 0.5, 0.5], ["Pd", "2h", 0.5, 0.5, 0.3334], ["Pd", "4i", 0, 0.5, 0.1672], ["Al", "1a", 0, 0, 0]], "relaxed_in": "r²SCAN", "starting_structure": "a guess, made by putting other elements into a known structure and scaling its cell"}, "values": {"unscreened_plasma_energy_of_free_electrons_eV": 2.72, "least_unscreened_plasma_energy_over_polarisations_eV": 2.47, "polarisation_of_plasmon_and_onset": "across c", "lowest_plasmon_eV": 20.93, "interband_onset_eV": null, "reflectance_percent": {"450 nm": 61, "550 nm": 66, "633 nm": 67, "650 nm": 66}, "permittivity_at_633_nm": {"ε1": -2.3, "ε2": 46}, "dip_in_reflectance": {"wavelength_nm": 460, "reflectance_percent": 60}, "interband_ε2": {"0.5 eV": 31, "0.75 eV": 21, "1 eV": 30, "1.25 eV": 39, "1.5 eV": 51, "2 eV": 44, "3 eV": 23, "5 eV": 6.1}, "plasmonic_quality_−ε1/ε2_at_633_nm": 0.05, "colour_CIELAB": {"L*": 85, "a*": 1, "b*": 3, "C*": 3}, "sunlight_absorbed_by_an_opaque_piece_percent": 38, "daylight_through_a_10_nm_film_percent": 12, "width_of_hyperbolic_range_eV": 0.0, "absorption_of_a_small_sphere_in_water_um2_per_um3": {"400 to 700 nm": 8.9, "700 to 1350 nm": 2.1}, "mean_interband_ε2_from_800_to_2500_nm": 34}, "ground_state": {"method": "r²SCAN", "program": "dft", "energy_above_hull_meV_per_atom": 1, "magnetic_order": "none"}, "notes_on_the_results": {"notes": ["The free electrons' plasma energy is 2.72 eV (2.8 across c and 2.5 along c). The plasmon is given for light polarised across c, where the crystal conducts best. That polarisation's ε₁ first rises through zero at 0.39 eV, but with an ε₂ of 44 that is too damped to count as a plasmon. The lowest zero that is sharp, or has little loss, is the plasmon at 20.93 eV.", "Up to 8 eV, the mean ε₂ of the transitions between bands has a local peak of 52 at 1.6 eV. For light polarised across c, the ε₂ of the transitions between bands is already over 1 at 0.3 eV, the lowest energy that is looked at, so no onset is given. A clear window, in which it stays under 1 just above the plasmon, is looked for only where the plasmon lies under 5 eV.", "At 633 nm, depending on the polarisation, it reflects 68% across c and 65% along c, a contrast of 3 points.", "The absorption of a small sphere of it in water has no strong, clear peak between 0.5 and 5 eV, but rises to 88 μm² per μm³ by 5 eV. The sphere's plasmon needs ε₁ near −3.5 and a small ε₂."]}, "run_times": {"this_property": ["r²SCAN single point with independent-particle optics (12 atoms, 324 k-points, 162-point k-mesh for the optics, 205 bands, k·p interpolation between the k-points): 3.0 min on 4 vCPUs (Intel Xeon)."]}}